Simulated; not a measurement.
{"formula": "Pd3Ag", "space_group": "Imm2", "property": "magnetocrystalline anisotropy and orbital moments", "method": {"name": "r²SCAN with spin–orbit coupling, in the projected form, by second variation, summed by tetrahedra, without the spins' canting", "program": "dft", "known_error": "On 20 ferromagnetic metals in our tests, given their measured structures and orders, it had the measured easy direction for 16 and the anisotropy constant within a factor of two for 10, but another order can reverse its sign. r²SCAN has no unique form for spins that can tilt. On 60 random magnets with small cells, in the DFT code but with smearing, older PAW data and coarser k-meshes, the spin–orbit part in its multicollinear form, which we trust less, differed from the projected form's by a median of 21%, and had the other sign for 6."}, "notes": ["The anisotropy is for 0 K, and includes the dipolar energy. We haven't tested the orbital moments against measurements.", "An element's sites are numbered as they come in the structure."], "caution": "The crystal's structure or ground state is in some doubt; see the notes after the results.", "values": {"anisotropy_constant_MJ_per_m3": 0.26, "anisotropy_energy_meV_per_magnetic_atom": 0.033, "easy_axis": "a", "hard_axis": "b", "direction_is_clear_of_the_k_point_error": true, "spin_magnetisation_T": 0.13, "orbital_moments_μB": {"spins along a": {"Pd1": 0.031, "Pd2": 0.034}, "spins along c": {"Pd1": 0.037, "Pd2": 0.034}}}, "structure": {"cell": {"a": 2.769, "b": 9.205, "c": 4.866}, "sites": [["Pd", "2a", 0, 0, 0], ["Pd", "4d", 0, 0.2526, 0.3223], ["Ag", "2b", 0, 0.5, 0.9967]], "relaxed_in": "r²SCAN", "starting_structure": "a calculated one from the Alexandria database"}, "ground_state": {"method": "r²SCAN", "program": "dft", "energy_above_hull_meV_per_atom": 26, "magnetic_order": "ferromagnetic", "kind_of_order_is_decided_in_this_method": false}, "notes_on_the_results": {"notes": ["Spin–orbit coupling is added to the collinear state by second variation. In r²SCAN the spin moments within atomic spheres are Pd1 0.24, Pd2 0.25 μB.", "The easiest direction is a. Spins along c cost 0.0329 meV per magnetic atom more, and along b, the hardest, 0.0797. The barrier between the first two is K = 0.255 MJ/m³, to within about 0.116 from the k-points and how they are summed.", "In meV per magnetic atom, the energy along c less that along a is made of +0.0028 from spin–orbit coupling in second variation with smearing, +0.0299 from removing the smearing and +0.0001 from the dipolar fields between the atoms (without a sample's shape). Half the change in each element's spin–orbit energy is Pd +0.0037, Ag +0.0007. That splits what two elements cause together equally between them, and would add up to the first part if second order were exact. Here the shares add up to +0.0044, which is far from it, so they are at best a rough guide to which element causes the anisotropy.", "Orbital moments are means over a site's atoms, projected on orthogonalised (Löwdin) atomic orbitals, in second variation, and positive where parallel to the atom's spin.", "The anisotropy field 2|K|/M would be 4.9 T and the hardness 4.34, but no field, magnetic hardness or energy product is given as a value where μ₀M is under 0.2 T.", "The dipolar part is summed over the spin density of the run without spin–orbit coupling. It leaves out each atom's field on itself, taking an atom to be all the points that lie nearest to it.", "In its projected form, r²SCAN sees the spin density only along the direction that is being tested, so a tilt of the spins away from that direction has no exchange field. Symmetry lets the spins cant when they lie along some of these directions. The projected form leaves out the energy of that canting, which can exceed the whole anisotropy, and reverse its sign.", "The finest k-mesh has 17,280 points. The directions' energies are summed on it by tetrahedra, which have no smearing but converge more slowly with the k-mesh. The density, the spin and orbital moments and the elements' shares have a Gaussian smearing of 0.1 eV. The PAW data and the cutoff, of 462 eV, are the defaults of the DFT code.", "The remaining notes are on the crystal's structure and ground state.", "Another structure of this formula, one built by analogy with a form of Pd₃Au, in space group Pm-3m, lies 16 meV per atom below the crystal.", "The magnetic order is undecided, since the lowest states are too close to rank with confidence. DFT often gives a metal weak moments that the real one lacks, so this one's may not be real."]}, "run_times": {"this_property": ["r²SCAN single point (4 atoms, 640 k-points, spin-polarised): 19 s on 4 vCPUs (Intel Xeon).", "NumPy and SciPy, dipolar sum over the spin density: 1 s on 4 vCPUs (Intel Xeon).", "r²SCAN single point with force-theorem magnetic anisotropy, continued from the converged state, 3 runs (4 atoms, 640 k-points, spin-polarised): from 62 s to 7.4 min (17,280-point k-mesh for the non-self-consistent bands) on 4 vCPUs (Intel Xeon), summing to 11 min.", "Together these used 47 vCPU-minutes."]}}